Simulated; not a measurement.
{"formula": "MnWO4", "space_group": "C2/c", "property": "band gap and magnetic moments under pressure", "method": {"name": "r²SCAN+U (U = 1.7 eV on Mn and 3 eV on W), from cells of slightly less and more volume with the shape and atoms relaxed, at 0 K", "program": "dft", "known_error": "In our tests of r²SCAN on nine mostly stiff crystals without moments, the gap's dE/d ln V was on average 1.0 eV from the measured one and its dE/dP 7 meV per GPa, though a soft crystal's error per GPa can be many times that, and those tests say nothing of a magnet's slopes."}, "notes": ["The slopes leave out spin–orbit coupling, which can change them.", "The remaining notes are on the crystal's structure and ground state.", "In our tests on oxides of divalent Mn or Ni, the gap in r²SCAN with a U was mostly too narrow, by up to 1.8 eV.", "r²SCAN+U can choose the wrong magnetic order, or give one to a crystal that really has none."], "caution": "Some of these results are doubtful; see the notes after them.", "values": {"gap_slope_with_pressure_meV_per_GPa": null, "gap_slope_with_log_volume_eV": null, "least_direct_gap_slope_with_log_volume_eV": null, "log_moment_slope_with_log_volume": null, "hydrostatic_bulk_modulus_GPa": null}, "structure": {"cell": {"a": 11, "b": 5.729, "c": 4.93, "beta": 113.23}, "sites": [["Mn", "4c", 0.25, 0.25, 0], ["W", "4e", 0, 0.1915, 0.25], ["O", "8f", 0.1017, 0.0973, 0.6478], ["O", "8f", 0.1228, 0.3764, 0.2141]], "relaxed_in": "r²SCAN+U (U = 1.7 eV on Mn and 3 eV on W)", "starting_structure": "a calculated one from the Open Quantum Materials Database"}, "ground_state": {"method": "r²SCAN+U", "program": "dft", "energy_above_hull_meV_per_atom": 66, "band_gap_eV": 2.48, "band_gap_with_spin_orbit_eV": 2.44, "magnetic_order": "antiferromagnetic"}, "notes_on_the_results": {"notes": ["Under pressure the cell has a strain that costs next to nothing, so no slope is given.", "Its elastic constants didn't settle whether the structure is mechanically stable, and these results are for it with its symmetry kept.", "The remaining notes are on the crystal's structure and ground state.", "The crystal lies 66 meV per atom above another structure of this formula, a measured one (COD 9013908) in space group P2/c."]}, "run_times": {"this_property": ["r²SCAN+U relaxation in a fixed cell, 7 runs (24 atoms, 144 k-points, spin-polarised): from 57 s to 3.4 min (both of those: 5 steps) on 16 vCPUs, summing to 18 min."]}}